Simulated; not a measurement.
{"formula": "TlIn5Br6", "space_group": "C2/m", "property": "electric field gradients and quadrupole couplings", "method": {"name": "r²SCAN+rVV10", "program": "dft", "known_error": "In our tests on 74 crystals, 83 quadrupole couplings of various elements lay typically 10% from the measured ones, and within 25% four times in five, though small ones can be far off."}, "notes": ["The gradients are for atoms at rest. Vzz is the tensor's principal value of largest size. A coupling is the size of eQVzz/h, for the isotope's tabulated quadrupole moment Q (Stone, IAEA, INDC(NDS)-0833, 2021). A site's number counts its element's sites in the structure's order.", "Spin–orbit coupling is left out, which can move the gradients at and beside Tl and In. In our tests it moved some heavy elements' by next to nothing, and Bi's in Bi₂Se₃ by over half.", "We haven't compared a gradient at Tl with measurement, so the known error doesn't cover it.", "The remaining notes are on the crystal's structure and ground state.", "Without spin–orbit coupling, the gap in r²SCAN+rVV10 of a halide of Tl or Pb is typically about 10% too narrow."], "values": {"sites": {"Tl": {"Vzz_1e21_V_per_m2": -0.39, "asymmetry": 0.3}, "In1": {"Vzz_1e21_V_per_m2": 0.27, "asymmetry": 0.53, "isotope": "115In", "quadrupole_coupling_size_MHz": 5.07, "highest_NQR_line_MHz": 0.825}, "In2": {"Vzz_1e21_V_per_m2": 0.108, "asymmetry": 0.47, "isotope": "115In", "quadrupole_coupling_size_MHz": 2.02, "highest_NQR_line_MHz": 0.33}, "In3": {"Vzz_1e21_V_per_m2": -0.149, "asymmetry": 0.4, "isotope": "115In", "quadrupole_coupling_size_MHz": 2.78, "highest_NQR_line_MHz": 0.458}, "Br1": {"Vzz_1e21_V_per_m2": -0.49, "asymmetry": 0.12, "Vzz_axis": "along its bonds to In and Tl", "isotope": "79Br", "quadrupole_coupling_size_MHz": 3.64, "highest_NQR_line_MHz": 1.83}, "Br2": {"Vzz_1e21_V_per_m2": -0.42, "asymmetry": 0.24, "Vzz_axis": "along its bonds to In and Tl", "isotope": "79Br", "quadrupole_coupling_size_MHz": 3.17, "highest_NQR_line_MHz": 1.6}}}, "structure": {"cell": {"a": 8.036, "b": 13.907, "c": 8.038, "beta": 109.44}, "sites": [["Tl", "2a", 0, 0, 0], ["In", "2d", 0, 0.5, 0.5], ["In", "4g", 0, 0.3328, 0], ["In", "4h", 0, 0.1655, 0.5], ["Br", "4i", 0.2528, 0, 0.7512], ["Br", "8j", 0.2482, 0.3325, 0.7482]], "relaxed_in": "r²SCAN+rVV10", "starting_structure": "a calculated one from the Alexandria database"}, "ground_state": {"method": "r²SCAN+rVV10", "program": "dft", "energy_above_hull_meV_per_atom": 69, "magnetic_order": "none"}, "notes_on_the_results": {"notes": ["By Löwdin's projections, Br1's p orbital along the axis of Vzz holds 1.78 electrons, and the two across it 1.78 each on average; Br2's p orbital along the axis of Vzz holds 1.78 electrons, and the two across it 1.78 each on average. These counts move charge from anions to cations, so they compare only between sites with like neighbours, and to about 0.03 electron. In our tests an imbalance of under 0.2 electron followed the gradient poorly."]}, "run_times": {"this_property": ["r²SCAN+rVV10 single point with electric field gradients (12 atoms, 96 k-points): 21 s on 16 vCPUs (Intel Xeon).", "r²SCAN+rVV10 single point (12 atoms, 96 k-points): 23 s on 16 vCPUs (Intel Xeon).", "Together these used 12 vCPU-minutes."]}}